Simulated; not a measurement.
{"material": "amorphous SiO₂/largely crystalline HfO₂ with an oxide layer of 75% Ta and 25% Nb", "family": "dipole layers between amorphous silica and largely crystalline hafnia", "design": {"dopant": "Ta", "codopant": "Nb", "share": 25}, "added_cations_1e14_per_cm2": {"Nb": 1.81, "Ta": 5.44}, "method": "Learned potentials made this structure. NEP89 quenched the two films, and PET-MAD relaxed them, and then, with every mass set to 25 u, melted the middle of the stack at 5000 K, held it at 3200 K for 4.5 ps, cooled it to 1400 K in 9 ps and then to 100 K, and relaxed it. r²SCAN at 500 eV (PAW, Γ point, dipole correction) then relaxed it for up to 12 steps, towards 0.12 eV/Å. Atoms tagged 0 stayed where the potentials put them, and those tagged 2 moved as one body. The undoped stacks' and crystalline oxides' values were calculated beforehand in the DFT code, with the same PAW files. A threshold shift is the vacuum step of a blank, which is the same stack with a layer of HfO₂, less this stack's.", "check_against_measurements": "This method missed its check: for six elements, differences between mean shifts were 0.32 V off, where 0.25 was allowed and predicting no change gives 0.44. That supports a large change's direction, and not its size. The other quantities are unchecked. No measured shift was compared for Nb.", "limits": "There is no silicon channel, gate metal or fixed charge, and the layer was put at the interface by hand. The potentials have no explicit long-range electrostatics. PET-MAD's energies favour large dipoles more than r²SCAN's do, so it probably exaggerates differences between layers. The slab's free faces can set its gap. The melt's height is fixed by an assumed volume for each oxide, which the added thickness mostly repeats.", "note": "This is one small glass. Its step scatters from glass to glass by 0.6 to 1.2 V, depending on the layer, so only the mean of many is a prediction. A state's shares are as the DFT code divides it among the atoms, and another division would give other shares.", "zero_of_the_shifts": "The blank only adds HfO₂ to HfO₂, which should shift nothing, yet its vacuum step lies 0.26 ± 0.05 V from that of the stack with no layer, for an unknown cause. So the zero of these shifts is unsure by about that much, and those from the blank were mostly more negative than the measured ones. This layer's mean shift is negative from the blank and positive from the stack with no layer, so the calculation doesn't show which way it moves a threshold.", "threshold_shift_of_all_cells_V": {"mean": -0.196, "standard_error": 0.076, "cells": 127, "mean_from_the_stack_with_no_layer": 0.067}, "r2SCAN": {"vacuum_step_hafnia_less_silica_eV": -1.172, "slab_gap_eV": 3.481, "highest_filled_state_shares": {"Si": 0.0, "O": 0.94, "Hf": 0.06, "Ta": 0.0, "Nb": 0.0}, "lowest_empty_state_shares": {"Si": 0.0, "O": 0.33, "Hf": 0.07, "Ta": 0.14, "Nb": 0.46}, "threshold_shift_V": -1.23, "largest_force_left_eV_per_angstrom": 0.089, "dopants": {"Nb": {"effective_coordination_number": 4.23, "oxygen_bond_angstrom": 1.889, "share_of_its_oxygens_on_Si": 0.11, "share_of_its_oxygens_on_Hf": 0.67}, "Ta": {"effective_coordination_number": 4.91, "oxygen_bond_angstrom": 1.922, "share_of_its_oxygens_on_Si": 0.12, "share_of_its_oxygens_on_Hf": 0.6}}, "Si_O_Si_bridges": 46, "oxygens_on_one_Si": 4, "O_O_bonds": 0}, "structure_from_the_learned_potentials": {"cell_angstrom": [10.5, 10.5, 30.0], "elements": "Si O O O O O Si Si Si O O Si O O O O Si O Si O O Si Si O O O Si O O Si O O Si Si O Si O Si O O Si Si Si O O O O O Si O O O O O O O O O Si O O O Si O Si O Si O O O Si O Hf Hf Hf O O O O O O O O O O O O Hf Hf Hf O O Hf Hf Hf O Hf Hf O Hf Hf O O O O O Hf O O O Hf Hf O Hf O O O Hf O Hf O O O O O O O O Hf O O O O O O Hf Hf Hf O Hf O O O O Ta O O O Nb O O O O Ta O Ta O Ta O O O O O O Nb O O Ta Ta O O O", "tags": "1110001011101001010110000001010001111000110010010101001010110110100101012222112221122111111211222121212111221111211122122111122222122121222111221111111111111111111111111111", "positions_angstrom": [[9.792, 5.378, 11.412], [9.252, 5.192, 9.906], [4.673, 10.278, 10.12], [1.648, 9.165, 5.75], [3.771, 7.743, 5.372], [7.476, 1.032, 6.013], [4.511, 3.779, 12.578], [8.667, 5.42, 8.426], [5.022, 9.296, 13.289], [3.717, 0.719, 14.544], [6.871, 4.016, 10.418], [5.131, 8.196, 6.159], [0.483, 9.567, 12.421], [7.151, 5.95, 8.307], [3.136, 3.356, 7.316], [7.004, 6.68, 10.881], [9.757, 3.975, 6.404], [8.418, 5.146, 12.325], [4.71, 3.02, 7.288], [4.974, 2.628, 11.53], [1.945, 3.93, 9.74], [0.182, 9.459, 6.366], [2.316, 7.725, 6.069], [6.136, 0.165, 8.036], [9.752, 8.157, 6.029], [8.655, 4.036, 7.593], [6.038, 0.501, 6.476], [2.126, 10.011, 10.46], [9.465, 2.635, 5.599], [1.692, 3.424, 11.316], [4.958, 1.707, 6.35], [1.26, 6.576, 5.649], [10.224, 6.617, 6.214], [3.549, 9.311, 10.721], [2.808, 4.264, 16.844], [5.94, 2.698, 10.224], [10.162, 7.463, 14.004], [5.891, 5.716, 7.318], [1.317, 1.88, 8.617], [0.708, 3.971, 7.121], [6.194, 10.454, 9.612], [6.955, 5.203, 11.54], [0.189, 0.71, 8.776], [9.818, 6.382, 7.786], [8.585, 8.548, 12.122], [0.458, 9.828, 7.942], [9.933, 0.17, 5.65], [6.796, 1.33, 10.229], [9.016, 1.282, 6.367], [1.483, 1.792, 11.689], [6.062, 6.858, 6.144], [10.261, 0.444, 10.299], [9.345, 1.273, 7.987], [4.539, 5.926, 8.209], [3.618, 7.826, 10.023], [2.402, 7.455, 7.679], [10.466, 6.868, 11.566], [9.585, 5.311, 5.476], [0.98, 0.235, 11.346], [2.943, 4.014, 12.192], [4.741, 8.423, 7.73], [3.707, 9.3, 12.335], [10.094, 8.153, 12.532], [5.104, 2.772, 8.832], [7.182, 8.197, 11.416], [5.697, 9.625, 5.653], [1.774, 3.389, 8.186], [0.352, 4.217, 11.784], [5.662, 4.224, 6.718], [5.584, 5.021, 12.41], [3.788, 7.325, 8.486], [7.032, 9.181, 10.138], [4.32, 4.562, 24.188], [7.82, 9.814, 24.206], [6.069, 1.898, 23.091], [7.82, 0.782, 22.814], [9.427, 3.168, 17.317], [7.851, 7.595, 18.846], [6.071, 8.52, 24.575], [4.321, 3.309, 22.603], [7.823, 8.564, 22.621], [6.118, 7.416, 20.872], [8.13, 4.958, 15.714], [6.067, 5.709, 24.62], [6.066, 0.463, 24.627], [1.214, 9.512, 15.662], [1.288, 2.433, 18.718], [2.542, 6.255, 19.314], [2.65, 0.952, 19.238], [5.981, 6.192, 19.188], [4.26, 5.894, 15.237], [4.32, 0.782, 22.806], [9.56, 6.222, 19.207], [0.749, 3.457, 20.42], [4.319, 9.816, 24.203], [0.819, 0.783, 22.807], [0.819, 4.563, 24.193], [7.891, 3.486, 20.414], [4.322, 8.562, 22.619], [4.31, 8.857, 20.569], [7.818, 4.562, 24.191], [9.502, 7.388, 20.913], [2.569, 0.466, 24.624], [0.776, 7.569, 19.069], [6.123, 4.666, 20.585], [2.52, 7.434, 20.985], [2.571, 7.152, 23.1], [9.566, 3.27, 24.566], [6.215, 2.112, 20.988], [6.095, 10.047, 20.932], [4.244, 3.676, 20.51], [0.746, 8.968, 20.579], [9.572, 8.522, 24.576], [7.859, 8.925, 20.512], [9.545, 2.287, 20.909], [2.544, 10.002, 20.723], [7.82, 6.037, 22.808], [9.569, 1.9, 23.095], [7.864, 4.997, 18.668], [9.571, 7.153, 23.101], [2.571, 5.711, 24.621], [6.186, 10.248, 16.317], [7.113, 2.317, 15.617], [9.542, 9.927, 20.617], [2.438, 4.728, 20.682], [2.571, 3.27, 24.559], [0.815, 3.31, 22.609], [9.571, 0.465, 24.628], [2.57, 1.899, 23.089], [7.819, 3.31, 22.606], [9.557, 4.743, 20.572], [9.569, 5.71, 24.621], [0.821, 6.035, 22.807], [2.519, 2.195, 20.964], [0.82, 8.561, 22.619], [7.437, 8.799, 17.106], [0.82, 9.817, 24.202], [6.07, 7.153, 23.099], [6.068, 3.268, 24.56], [0.849, 3.687, 16.947], [4.392, 2.19, 19.169], [4.481, 10.269, 19.06], [4.321, 6.035, 22.802], [2.57, 8.523, 24.573], [2.207, 0.647, 15.597], [2.571, 7.517, 17.042], [4.484, 8.643, 14.703], [1.088, 9.973, 18.656], [4.202, 7.472, 16.135], [4.635, 2.199, 16.432], [0.27, 5.027, 15.573], [7.302, 10.152, 18.79], [0.774, 5.022, 18.699], [6.0, 0.914, 19.463], [7.167, 2.415, 18.672], [9.402, 6.358, 15.402], [7.974, 7.679, 15.596], [4.408, 4.032, 16.009], [9.391, 9.471, 17.144], [4.237, 7.49, 19.155], [6.038, 8.304, 12.54], [5.853, 4.534, 17.071], [1.211, 2.197, 15.591], [4.656, 3.346, 14.143], [0.557, 8.766, 17.307], [5.902, 0.147, 13.554], [2.89, 0.559, 17.231], [7.671, 3.589, 16.977], [5.656, 1.111, 15.225], [10.026, 6.976, 17.101], [5.759, 7.446, 17.193], [4.229, 5.098, 19.017]]}, "structure_after_r2SCAN": {"cell_angstrom": [10.5, 10.5, 30.0], "elements": "Si O O O O O Si Si Si O O Si O O O O Si O Si O O Si Si O O O Si O O Si O O Si Si O Si O Si O O Si Si Si O O O O O Si O O O O O O O O O Si O O O Si O Si O Si O O O Si O Hf Hf Hf O O O O O O O O O O O O Hf Hf Hf O O Hf Hf Hf O Hf Hf O Hf Hf O O O O O Hf O O O Hf Hf O Hf O O O Hf O Hf O O O O O O O O Hf O O O O O O Hf Hf Hf O Hf O O O O Ta O O O Nb O O O O Ta O Ta O Ta O O O O O O Nb O O Ta Ta O O O", "tags": "1110001011101001010110000001010001111000110010010101001010110110100101012222112221122111111211222121212111221111211122122111122222122121222111221111111111111111111111111111", "positions_angstrom": [[9.731, 5.418, 11.438], [9.204, 5.249, 9.926], [4.533, 10.366, 10.024], [1.648, 9.165, 5.75], [3.771, 7.743, 5.372], [7.476, 1.032, 6.013], [4.418, 3.832, 12.574], [8.667, 5.42, 8.426], [4.883, 9.388, 13.275], [3.407, 0.977, 14.566], [6.822, 4.04, 10.455], [5.131, 8.196, 6.159], [0.413, 9.623, 12.422], [7.151, 5.95, 8.307], [3.136, 3.356, 7.316], [6.876, 6.726, 10.931], [9.757, 3.975, 6.404], [8.348, 5.204, 12.341], [4.71, 3.02, 7.288], [4.881, 2.687, 11.524], [1.91, 3.948, 9.736], [0.182, 9.459, 6.366], [2.316, 7.725, 6.069], [6.136, 0.165, 8.036], [9.752, 8.157, 6.029], [8.655, 4.036, 7.593], [6.038, 0.501, 6.476], [2.022, 10.023, 10.418], [9.465, 2.635, 5.599], [1.627, 3.455, 11.308], [4.958, 1.707, 6.35], [1.26, 6.576, 5.649], [10.224, 6.617, 6.214], [3.464, 9.353, 10.656], [2.495, 4.343, 16.785], [5.889, 2.725, 10.25], [9.949, 7.644, 14.029], [5.891, 5.716, 7.318], [1.317, 1.88, 8.617], [0.708, 3.971, 7.121], [6.089, 10.493, 9.612], [6.879, 5.241, 11.564], [0.189, 0.71, 8.776], [9.818, 6.382, 7.786], [8.524, 8.616, 12.013], [0.458, 9.828, 7.942], [9.933, 0.17, 5.65], [6.712, 1.337, 10.28], [9.016, 1.282, 6.367], [1.434, 1.821, 11.686], [6.062, 6.858, 6.144], [10.206, 0.488, 10.29], [9.345, 1.273, 7.987], [4.539, 5.926, 8.209], [3.591, 7.852, 10.008], [2.402, 7.455, 7.679], [10.414, 6.895, 11.641], [9.585, 5.311, 5.476], [0.916, 0.27, 11.339], [2.855, 4.074, 12.196], [4.741, 8.423, 7.73], [3.63, 9.329, 12.256], [9.999, 8.227, 12.524], [5.104, 2.772, 8.832], [7.069, 8.248, 11.446], [5.697, 9.625, 5.653], [1.774, 3.389, 8.186], [0.277, 4.231, 11.767], [5.662, 4.224, 6.718], [5.507, 5.054, 12.428], [3.788, 7.325, 8.486], [6.846, 9.186, 10.153], [3.927, 4.928, 24.146], [7.427, 10.18, 24.164], [5.677, 2.263, 23.049], [7.427, 1.148, 22.772], [9.091, 3.378, 17.271], [7.467, 7.872, 18.814], [5.679, 8.886, 24.533], [3.928, 3.674, 22.561], [7.431, 8.929, 22.579], [5.737, 7.772, 20.836], [7.777, 5.209, 15.686], [5.675, 6.075, 24.579], [5.674, 0.829, 24.585], [0.934, 9.743, 15.665], [0.874, 2.727, 18.715], [2.174, 6.589, 19.26], [2.268, 1.292, 19.215], [5.602, 6.526, 19.168], [3.927, 6.016, 15.192], [3.927, 1.147, 22.764], [9.183, 6.521, 19.177], [0.369, 3.803, 20.386], [3.927, 10.182, 24.161], [0.427, 1.148, 22.765], [0.427, 4.929, 24.151], [7.513, 3.806, 20.379], [3.929, 8.927, 22.578], [3.914, 9.204, 20.527], [7.426, 4.927, 24.15], [9.115, 7.737, 20.869], [2.177, 0.832, 24.582], [0.39, 7.86, 19.039], [5.742, 5.007, 20.536], [2.142, 7.793, 20.929], [2.179, 7.517, 23.058], [9.174, 3.636, 24.524], [5.825, 2.458, 20.941], [5.701, 10.402, 20.899], [3.86, 4.02, 20.467], [0.362, 9.296, 20.532], [9.18, 8.888, 24.535], [7.479, 9.252, 20.465], [9.156, 2.631, 20.87], [2.153, 10.358, 20.704], [7.428, 6.403, 22.766], [9.176, 2.266, 23.053], [7.526, 5.262, 18.622], [9.179, 7.519, 23.059], [2.179, 6.076, 24.579], [5.898, 10.452, 16.208], [6.837, 2.547, 15.595], [9.16, 10.263, 20.532], [2.062, 5.082, 20.64], [2.178, 3.636, 24.517], [0.422, 3.675, 22.567], [9.178, 0.831, 24.586], [2.177, 2.265, 23.048], [7.427, 3.676, 22.564], [9.18, 5.084, 20.557], [9.177, 6.076, 24.579], [0.429, 6.4, 22.765], [2.139, 2.554, 20.924], [0.428, 8.926, 22.577], [7.098, 9.042, 17.053], [0.427, 10.182, 24.16], [5.678, 7.518, 23.058], [5.676, 3.634, 24.518], [0.506, 3.905, 16.914], [4.007, 2.519, 19.15], [4.079, 10.593, 18.999], [3.928, 6.401, 22.76], [2.177, 8.888, 24.531], [1.831, 0.935, 15.527], [2.247, 7.663, 17.018], [4.233, 8.795, 14.667], [0.78, 10.23, 18.595], [3.862, 7.608, 16.069], [4.416, 2.356, 16.478], [-0.058, 5.278, 15.587], [6.879, 10.418, 18.735], [0.403, 5.304, 18.649], [5.611, 1.229, 19.421], [6.808, 2.7, 18.646], [9.064, 6.586, 15.392], [7.671, 7.954, 15.529], [4.118, 4.165, 15.995], [9.044, 9.74, 17.124], [3.881, 7.82, 19.126], [6.008, 8.42, 12.647], [5.509, 4.746, 17.053], [0.779, 2.45, 15.47], [4.53, 3.407, 14.143], [0.201, 9.018, 17.272], [5.6, 0.325, 13.502], [2.44, 1.031, 17.182], [7.347, 3.827, 16.959], [5.37, 1.353, 15.148], [9.66, 7.229, 17.082], [5.409, 7.645, 17.131], [3.85, 5.421, 18.949]]}, "run_times": ["melt and quench of 2 cells with the learned potential PET-MAD, 64 runs (172 atoms): 3,466 to 6,627 s each on 4 vCPUs (AMD EPYC, Intel Xeon).", "r²SCAN relaxation, 128 runs (172 atoms): 137 to 808 s each on 16 vCPUs (AMD EPYC, Intel Xeon).", "HSE06 single point, 4 runs (172 atoms): 474 to 618 s each on 16 vCPUs (AMD EPYC)."]}